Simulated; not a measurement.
{"formula": "C7H6CuIN4", "space_group": "P-1", "property": "effective masses", "method": {"name": "r²SCAN+rVV10 without spin–orbit coupling or phonons, as the bare bands' conductivity masses, averaged over each edge's carriers at 300 K", "program": "The DFT code and BoltzTraP2 26.3.1"}, "notes": ["A carrier's mass is the harmonic mean over directions.", "The distance to the next band is the least at one k-point, among the states within 0.1 eV of the edge.", "Spin–orbit coupling on its heavy atoms can change the masses markedly.", "Coordinates of k are in the reciprocal axes of the conventional cell.", "The remaining notes are on the crystal's structure and ground state.", "r²SCAN binds monovalent Cu in halides too weakly against divalent Cu and the metal, by 0.3 to 0.5 eV for each Cu atom in our tests against measurement. So it makes the real CuCl, CuBr and CuI unstable, and halides with less Cu too stable.", "r²SCAN+rVV10 puts Cu's and Ag's filled d levels too high, so such a compound's gap is typically 0.6 to 1.1 eV too narrow, and can close."], "caution": "Some of these results are doubtful; see the notes after them.", "values": {"electron_mass_mₑ": 4.9, "electron_masses_by_direction_mₑ": {"at 4° from [1−11]": 2.9, "at 21° from [111]": 4.2, "at 13° from [10−1]": 30}, "electron_density_of_states_mass_mₑ": 5.8, "effective_density_of_conduction_states_at_300_K_per_cm3": 3.5e+20, "conduction_bottom_at": "Γ", "distance_to_the_next_conduction_band_eV": 0.22, "hole_mass_mₑ": 4.9, "hole_masses_by_direction_mₑ": {"at 15° from a": 2.7, "at 16° from [11−1]": 5.6, "at 13° from [111]": 16}, "hole_density_of_states_mass_mₑ": 5.7, "effective_density_of_valence_states_at_300_K_per_cm3": 3.4e+20, "valence_top_at": "zone-boundary point k = (0, 0, 0.5)", "distance_to_the_next_valence_band_eV": 0.04}, "structure": {"cell": {"a": 7.737, "b": 8.047, "c": 8.668, "alpha": 104.62, "beta": 98.26, "gamma": 118.34}, "sites": [["Cu", "2i", 0.1412, 0.1001, 0.4326], ["C", "2i", 0.0039, 0.6531, 0.8909], ["C", "2i", 0.1032, 0.1735, 0.9139], ["C", "2i", 0.1483, 0.3159, 0.068], ["C", "2i", 0.199, 0.7692, 1.0082], ["C", "2i", 0.2338, 0.9081, 0.1593], ["C", "2i", 0.3559, 0.5071, 0.7046], ["C", "2i", 0.4393, 0.5948, 0.3208], ["N", "2i", 0.0852, 0.9366, 0.1987], ["N", "2i", 0.3489, 0.4252, 0.1825], ["N", "2i", 0.3725, 0.358, 0.6052], ["N", "2i", 0.48, 0.3592, 0.165], ["H", "2i", 0.0284, 0.4556, 0.2295], ["H", "2i", 0.2193, 0.1458, 0.8803], ["H", "2i", 0.2199, 0.5147, 0.6769], ["H", "2i", 0.3255, 0.7551, 0.9824], ["H", "2i", 0.3846, 1.0004, 0.2529], ["H", "2i", 0.3688, 0.6789, 0.3625], ["I", "2i", 0.1774, 0.846, 0.5715]], "relaxed_in": "r²SCAN+rVV10", "starting_structure": "a measured one from the Crystallography Open Database"}, "ground_state": {"method": "r²SCAN+rVV10", "program": "dft", "energy_above_hull_meV_per_atom": 237, "magnetic_order": "none"}, "notes_on_the_results": {"notes": ["The gap of these bands, 1.44 eV, is well under HSE06's with spin–orbit coupling, 2.43, so their edges may be other states than the real ones, or have other shapes.", "The remaining notes are on the crystal's structure and ground state.", "Its volume ends 7% smaller than in the measured structure from which it began. The calculation leaves out thermal and zero-point expansion."], "on_the_method": {"known_error": "We have no test on bands as narrow as its electrons' and holes', whose masses depend strongly on the functional, and whose real carriers often hop as small polarons."}}, "run_times": {"this_property": ["r²SCAN+rVV10 single point with band energies, 5 runs (38 atoms, 3×3×3 k-mesh): from 7 s (bands at 1 k-point) to 36 s (bands at 320 k-points) on 16 vCPUs (AMD EPYC), summing to 1.9 min.", "BoltzTraP2, band interpolation and Boltzmann transport (38 atoms, 6 bands, 340 irreducible k-points): 3 s on 4 vCPUs (AMD EPYC).", "Together these used 30 vCPU-minutes."]}}